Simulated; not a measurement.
{"property": "core-level binding energies and their shifts (XPS)", "surface": "bare β-Si₃N₄(0001)", "species": "Pt(MeCp)Me3 (trimethyl(methylcyclopentadienyl)platinum), after a reaction on the surface. It is split into C9H15Pt (bonded to the surface's N and Si) and H (bonded to the surface's N). Within the adsorbate 3 Pt–C and 1 C–H bonds opened.", "structure_from": "r²SCAN+rVV10 in our DFT code relaxed it, after a search with a learned potential. That search was for the whole adsorbate and met this product on the way, so other products may lie lower, and the barrier to it wasn't calculated. In that functional it lies at -7.44 eV from the clean slab and the free adsorbate.", "series": ["Core levels of the products of the adsorption of Pt(MeCp)Me3 on β-Si₃N₄(0001), changing how the surface is ended"], "slab": "The slab was cut from the bulk crystal, with five atomic planes. Its lowest layers are held at the bulk's places, and their cut bonds are capped with H. Its top was annealed with the learned potential PET-MAD-S 1.6, and r²SCAN+rVV10 then chose among several forms. Here its cell has 45 Si, 60 N, 34 H, Pt and 9 C in all, on 1.50 nm², which makes 0.67 of the added species per nm². This is the cleaved face, whose threefold Si and twofold N atoms have states in the gap. The crystal's own narrow channels run straight through the slab, to its held back. The clean face is metastable, as a rearranged form of a slab of 123 atoms lies about 1.5 eV lower in r²SCAN+rVV10.", "definition": "A binding energy is the energy that takes one electron out of that atom's core shell, with the other electrons relaxed and the nuclei held, as in the main line of an X-ray photoelectron spectrum (XPS). It counts from the clean face's vacuum level, with the substrate's own lines held where they are on the clean face, as spectra are aligned in practice. A measured spectrum counts from the sample's Fermi level, and so lies several eV lower, so it's the distances between the lines here, the substrate's included, that compare with one. A shift is this line less the other, so that a positive one is a higher binding energy. Its initial-state part is the change in the depth of the shell's Kohn–Sham level without a hole, and its final-state part is the rest, which is negative where the hole is better screened. Satellites, multiplets and vibrations are left out.", "method": "Plane-wave PAW DFT in VASP 6.6.1, in r²SCAN, HSE06 and PBEsol, all on that one structure, with a cutoff of 450 eV, real-space projectors, Gaussian smearing of 0.05 eV, the Γ point, and the Coulomb kernel cut off across the vacuum. The PAW files are Si_GW, N_GW, H, Pt and C. Each energy is the difference of two self-consistent total energies, with and without the hole (ΔSCF). The hole is spherical and has no spin, and the rest of the core is frozen. The runs have no spin. The electron leaves the slab. Our own classical correction turns the thin slab, with a hole in every cell, into a thick solid with one hole. It treats the hole as a charge in a layered dielectric (after Komsa and Pasquarello, Phys. Rev. Lett. 110, 095505, 2013), whose permittivity is the slab's own answer to a field in r²SCAN. With a hole the bands' fillings are held, with few or no empty bands, so VASP's warnings of too few bands and of their order are expected. The energy is minimised until a step gains under 3 meV, or for at most 16 steps (twice, if those still gain over 30), in PBEsol from the ground state's orbitals, and then in each other functional from the last one's. That aims at the state which grows out of the ground state, though where the hole pulls an empty level down, electrons can drift into it. Charges are Bader's, from critic2, and count the hole's own. They're only a rough guide to a shift, since a hole makes its atom's basin swell, and the border between two atoms of one element moves easily. So a species' gain of Bader electrons overstates what the hole draws from the slab, most of all where its atom is bonded to the surface. A bond here is a distance within about 0.4 Å of the sum of two covalent radii.", "scale": "The calculation gives only differences, so each functional is made to match one measured line of each element, which no shift depends on: Pt 4f7/2 at 71.07 eV from the Fermi level in platinum (as given by NIST Technical Note 1289), with HSE06 made to match r²SCAN on Pt(MeCp)Me3 gas instead; C 1s at 290.84 eV in CH4 gas (as given by Wang and Chong, 2025); Si 2p3/2 at 107.1 eV in SiH4 gas (our estimate from the 107.3 eV that Ozaki et al., 2016 give for Si 2p, which we take for the doublet's centre); N 1s at 405.52 eV in NH3 gas (as given by Jana and Herbert, 2023). ", "known_errors": "Our lab check was on OH, water and small molecules on oxides, half of them on TiO₂. r²SCAN missed 14 measured shifts between two lines of one element in one sample by 0.30 eV on average, or 11% of their mean size (HSE06 by 0.31 eV and PBEsol by 0.29 eV), and by 1.1 at most, and had the right sign in 14 of the 14 of 0.2 eV or more. It missed 4 distances between lines of unlike elements by 0.34 eV on average, or 0.16% (HSE06 by 0.26 eV and PBEsol by 0.53 eV), and by 0.5 at most. That met our own marks. It had no case like this one, with such a species on this sort of substrate, so these values' errors may be larger. A transition metal's own line in a compound is less sure: r²SCAN missed 6 measured shifts of Ti, Cr, Fe and Co between gases by 0.45 eV on average, or 18% (HSE06 by 0.30 eV). The scale of Pt is set in a metallic crystal, and carries over to other materials less well. On such scales r²SCAN's binding energies of gases were off from measurements by -0.1 to +0.1 eV for Sn, -1.2 to -0.3 eV for Ti, -1.1 to -0.3 eV for Cr, +0.3 to +0.4 eV for Fe and +0.2 to +0.9 eV for Co (at most 0.3%), and no other element was tested. A distance between such a line and another element's has that error too, and shifts between like compounds should be surer. On the molecules by which we chose the PAW files, r²SCAN's shifts differed on average from those of all-electron PySCF, whose whole core relaxes, by 0.03 eV for Pt (2%; 3 molecules; 0.05 eV in the final-state part alone), 0.05 eV for C (1%; 10 molecules; 0.03 eV in the final-state part alone), 0.18 eV for Si (7%; 6 molecules; 0.11 eV in the final-state part alone) and 0.04 eV for N (1%; 8 molecules; 0.02 eV in the final-state part alone). In tests on a few insulators and semiconductors, a line moved by 0.03 eV on average and 0.16 at most with the holes twice as far apart, at the same coverage (21 holes, in PBEsol); by 0.03 eV on average and 0.10 at most with a thicker slab (9 holes, in PBEsol); by 0.01 eV on average and 0.08 at most with a finer k-mesh (15 holes, in PBEsol); by 0.03 eV on average and 0.13 at most with a cutoff of 600 eV and exact projectors (9 holes, in r²SCAN). Between our thin slabs of one compound, the distance of the substrate's own lines from each other varies by up to about 0.4 eV (0.7 in SrTiO₃). No shift of a surface species from a free molecule was checked against measurements, and such a one also has the error of the face's vacuum level. The lines are for this coverage, and include the field of the species in the other cells. In three PBEsol tests outside metals, a quarter of the coverage moved a line by 0.14 to 0.37 eV, or 14 to 27% of the species' change to the vacuum level. A line also depends on its structure: bonds 0.02 Å shorter moved one molecule's Hf 4f by 0.22 eV.", "not_calculated": "The lines of 1 further sort of atom in or beside the species.", "substrate": {"about": "Its own lines are of a hole on one atom near the clean slab's middle, which is only 3 Å under its outermost atoms, moved by their initial-state shifts to the mean of that element's atoms there.", "binding_energy_eV": {"Si 2p3/2": {"r²SCAN": 106.81, "HSE06": 106.81, "PBEsol": 106.73}, "N 1s": {"r²SCAN": 402.64, "HSE06": 402.66, "PBEsol": 402.81}}, "standard_deviation_of_those_atoms'_levels_in_r²SCAN_eV": {"Si": 0.15, "N": 0.25}, "electronic_permittivity_in_the_slab's_middle_in_r²SCAN": 4.2, "change_of_the_vacuum_level_from_the_clean_face's_in_r²SCAN_eV": -1.17}, "lines": [{"line": "Pt 4f7/2", "atom": "Pt1", "which_is": "Pt in C8H12Pt, bonded to 3 C, and to N of the surface", "atoms_like_it_with_itself": 1, "bond_lengths_ang": {"C": [2.0, 2.05, 2.21], "surface N": [2.16]}, "height_over_the_clean_face's_outermost_heavy_atom_ang": 1.8, "binding_energy_eV": {"r²SCAN": 78.92, "HSE06": 78.93, "PBEsol": 78.62}, "shifts": [{"from": "free Pt(MeCp)Me3's Pt bonded to 8 C", "eV": {"r²SCAN": -0.07, "HSE06": -0.07, "PBEsol": -0.09}, "initial-state_part_in_r²SCAN_eV": 1.27, "final-state_part_in_r²SCAN_eV": -1.34}], "in_r²SCAN": {"bader_charge_without_and_with_the_hole_e": [0.53, 0.55], "species'_gain_of_bader_electrons_with_the_hole": 0.34, "correction_for_the_hole's_images_already_included_eV": 2.16}}, {"line": "C 1s", "atom": "C2", "which_is": "C in C8H12Pt, bonded to H and 2 C, and to N of the surface", "atoms_like_it_with_itself": 1, "bond_lengths_ang": {"H": [1.1], "C": [1.51, 1.56], "surface N": [1.48]}, "height_over_the_clean_face's_outermost_heavy_atom_ang": 1.1, "binding_energy_eV": {"r²SCAN": 291.59, "HSE06": 291.65, "PBEsol": 291.66}, "shifts": [{"from": "free Pt(MeCp)Me3's C bonded to H, 2 C and Pt (the mean of 2 such atoms, at 289.99 eV in r²SCAN)", "eV": {"r²SCAN": 1.6, "HSE06": 1.56, "PBEsol": 1.54}, "initial-state_part_in_r²SCAN_eV": 2.33, "final-state_part_in_r²SCAN_eV": -0.73}], "in_r²SCAN": {"bader_charge_without_and_with_the_hole_e": [0.38, -0.7], "species'_gain_of_bader_electrons_with_the_hole": 0.65, "correction_for_the_hole's_images_already_included_eV": 2.09}}, {"line": "C 1s", "atom": "C3", "which_is": "C in C8H12Pt, bonded to H and 2 C, and to Si of the surface", "atoms_like_it_with_itself": 1, "bond_lengths_ang": {"H": [1.09], "C": [1.52, 1.56], "surface Si": [1.88]}, "height_over_the_clean_face's_outermost_heavy_atom_ang": 1.2, "binding_energy_eV": {"r²SCAN": 289.83, "HSE06": 289.9, "PBEsol": 289.99}, "shifts": [{"from": "free Pt(MeCp)Me3's C bonded to H, 2 C and Pt (the mean of 2 such atoms, at 290.23 eV in r²SCAN, which lie from 290.20 to 290.27)", "eV": {"r²SCAN": -0.4, "HSE06": -0.42, "PBEsol": -0.35}, "initial-state_part_in_r²SCAN_eV": 0.51, "final-state_part_in_r²SCAN_eV": -0.91}], "in_r²SCAN": {"bader_charge_without_and_with_the_hole_e": [-0.62, -1.32], "species'_gain_of_bader_electrons_with_the_hole": 0.33, "correction_for_the_hole's_images_already_included_eV": 2.1}}, {"line": "C 1s", "atom": "C4", "which_is": "C in CH3, bonded to 3 H, and to Si of the surface", "atoms_like_it_with_itself": 1, "bond_lengths_ang": {"H": [1.09, 1.09, 1.11], "surface Si": [1.85]}, "height_over_the_clean_face's_outermost_heavy_atom_ang": 1.4, "binding_energy_eV": {"r²SCAN": 289.98, "HSE06": 290.05, "PBEsol": 290.03}, "shifts": [{"from": "free Pt(MeCp)Me3's C bonded to 3 H and Pt", "eV": {"r²SCAN": 0.71, "HSE06": 0.75, "PBEsol": 0.65}, "initial-state_part_in_r²SCAN_eV": 1.62, "final-state_part_in_r²SCAN_eV": -0.91}], "in_r²SCAN": {"bader_charge_without_and_with_the_hole_e": [-0.78, -1.45], "species'_gain_of_bader_electrons_with_the_hole": 0.27, "correction_for_the_hole's_images_already_included_eV": 2.09}}, {"line": "C 1s", "atom": "C5", "which_is": "C in C8H12Pt, bonded to 2 H and C, and to Si of the surface", "atoms_like_it_with_itself": 1, "bond_lengths_ang": {"H": [1.09, 1.1], "C": [1.48], "surface Si": [1.9]}, "height_over_the_clean_face's_outermost_heavy_atom_ang": 1.6, "binding_energy_eV": {"r²SCAN": 290.29, "HSE06": 290.32, "PBEsol": 290.37}, "shifts": [{"from": "free Pt(MeCp)Me3's C bonded to 3 H and C", "eV": {"r²SCAN": -0.52, "HSE06": -0.5, "PBEsol": -0.43}, "initial-state_part_in_r²SCAN_eV": 1.14, "final-state_part_in_r²SCAN_eV": -1.66}], "in_r²SCAN": {"bader_charge_without_and_with_the_hole_e": [-0.62, -1.39], "species'_gain_of_bader_electrons_with_the_hole": 0.26, "correction_for_the_hole's_images_already_included_eV": 2.12}}, {"line": "C 1s", "atom": "C6", "which_is": "C in C8H12Pt, bonded to 3 H and Pt", "atoms_like_it_with_itself": 1, "bond_lengths_ang": {"H": [1.09, 1.09, 1.1], "Pt": [2.05]}, "height_over_the_clean_face's_outermost_heavy_atom_ang": 3.8, "binding_energy_eV": {"r²SCAN": 289.59, "HSE06": 289.62, "PBEsol": 289.68}, "shifts": [{"from": "free Pt(MeCp)Me3's C bonded to 3 H and Pt", "eV": {"r²SCAN": 0.31, "HSE06": 0.32, "PBEsol": 0.3}, "initial-state_part_in_r²SCAN_eV": 1.22, "final-state_part_in_r²SCAN_eV": -0.91}], "in_r²SCAN": {"bader_charge_without_and_with_the_hole_e": [-0.11, -1.05], "species'_gain_of_bader_electrons_with_the_hole": 0.31, "correction_for_the_hole's_images_already_included_eV": 2.36}}, {"line": "C 1s", "atom": "C7", "which_is": "C in C8H12Pt, bonded to 3 H and Pt", "atoms_like_it_with_itself": 1, "bond_lengths_ang": {"H": [1.09, 1.09, 1.13], "Pt": [2.0]}, "height_over_the_clean_face's_outermost_heavy_atom_ang": 2.0, "binding_energy_eV": {"r²SCAN": 290.41, "HSE06": 290.46, "PBEsol": 290.43}, "shifts": [{"from": "free Pt(MeCp)Me3's C bonded to 3 H and Pt", "eV": {"r²SCAN": 1.13, "HSE06": 1.17, "PBEsol": 1.05}, "initial-state_part_in_r²SCAN_eV": 2.46, "final-state_part_in_r²SCAN_eV": -1.33}], "in_r²SCAN": {"bader_charge_without_and_with_the_hole_e": [-0.13, -0.99], "species'_gain_of_bader_electrons_with_the_hole": 0.23, "correction_for_the_hole's_images_already_included_eV": 2.13}}, {"line": "C 1s", "atom": "C8", "which_is": "C in C8H12Pt, bonded to H, 2 C and Pt", "atoms_like_it_with_itself": 1, "bond_lengths_ang": {"H": [1.09], "C": [1.46, 1.52], "Pt": [2.21]}, "height_over_the_clean_face's_outermost_heavy_atom_ang": 2.4, "doubt": "Its energy was slow to settle, probably as electrons drifted into a level that the hole pulls down. So every functional's value may include some or all of that transfer, and a measured line may be split, or lie higher. ", "binding_energy_eV": {"r²SCAN": 291.21, "HSE06": 291.45, "PBEsol": 291.3}, "shifts": [{"from": "free Pt(MeCp)Me3's C bonded to H, 2 C and Pt (the mean of 2 such atoms, at 290.23 eV in r²SCAN, which lie from 290.20 to 290.27)", "eV": {"r²SCAN": 0.98, "HSE06": 1.13, "PBEsol": 0.96}, "initial-state_part_in_r²SCAN_eV": 2.24, "final-state_part_in_r²SCAN_eV": -1.26}], "in_r²SCAN": {"bader_charge_without_and_with_the_hole_e": [-0.03, -1.01], "species'_gain_of_bader_electrons_with_the_hole": 0.36, "correction_for_the_hole's_images_already_included_eV": 2.15}}, {"line": "C 1s", "atom": "C9", "which_is": "C in C8H12Pt, bonded to 3 C", "atoms_like_it_with_itself": 1, "bond_lengths_ang": {"C": [1.35, 1.48, 1.51]}, "height_over_the_clean_face's_outermost_heavy_atom_ang": 1.9, "doubt": "Its energy was slow to settle, probably as electrons drifted into a level that the hole pulls down. So every functional's value may include some or all of that transfer, and a measured line may be split, or lie higher. ", "binding_energy_eV": {"r²SCAN": 290.6, "HSE06": 290.71, "PBEsol": 290.73}, "shifts": [{"from": "free Pt(MeCp)Me3's C bonded to 3 C and Pt", "eV": {"r²SCAN": 0.06, "HSE06": 0.07, "PBEsol": 0.05}, "initial-state_part_in_r²SCAN_eV": 1.27, "final-state_part_in_r²SCAN_eV": -1.21}], "in_r²SCAN": {"bader_charge_without_and_with_the_hole_e": [-0.03, -1.17], "species'_gain_of_bader_electrons_with_the_hole": 0.32, "correction_for_the_hole's_images_already_included_eV": 2.16}}, {"line": "Si 2p3/2", "atom": "Si10", "which_is": "surface Si bonded to 3 N, and to C of the species", "atoms_like_it_with_itself": 1, "bond_lengths_ang": {"N": [1.67, 1.73, 1.79], "species C": [1.88]}, "height_over_the_clean_face's_outermost_heavy_atom_ang": -0.3, "binding_energy_eV": {"r²SCAN": 106.37, "HSE06": 106.39, "PBEsol": 106.34}, "shifts": [{"from": "the substrate's own line", "eV": {"r²SCAN": -0.44, "HSE06": -0.42, "PBEsol": -0.38}, "initial-state_part_in_r²SCAN_eV": -0.33, "final-state_part_in_r²SCAN_eV": -0.11}], "in_r²SCAN": {"bader_charge_without_and_with_the_hole_e": [3.01, 2.72], "correction_for_the_hole's_images_already_included_eV": 1.98}}, {"line": "Si 2p3/2", "atom": "Si11", "which_is": "surface Si bonded to 3 N, and to C of the species", "atoms_like_it_with_itself": 2, "bond_lengths_ang": {"N": [1.71, 1.73, 1.79], "species C": [1.85]}, "height_over_the_clean_face's_outermost_heavy_atom_ang": -0.2, "binding_energy_eV": {"r²SCAN": 107.1, "HSE06": 107.12, "PBEsol": 107.01}, "shifts": [{"from": "the substrate's own line", "eV": {"r²SCAN": 0.29, "HSE06": 0.31, "PBEsol": 0.29}, "initial-state_part_in_r²SCAN_eV": 0.24, "final-state_part_in_r²SCAN_eV": 0.05}], "in_r²SCAN": {"bader_charge_without_and_with_the_hole_e": [3.01, 2.74], "range_of_the_like_atoms'_initial-state_shifts_from_this_one_eV": [0.0, 0.19], "correction_for_the_hole's_images_already_included_eV": 1.95}}, {"line": "N 1s", "atom": "N12", "which_is": "surface N bonded to 2 Si, and to Pt of the species", "atoms_like_it_with_itself": 1, "bond_lengths_ang": {"Si": [1.67, 1.69], "species Pt": [2.16]}, "height_over_the_clean_face's_outermost_heavy_atom_ang": -0.3, "binding_energy_eV": {"r²SCAN": 401.71, "HSE06": 401.74, "PBEsol": 401.98}, "shifts": [{"from": "the substrate's own line", "eV": {"r²SCAN": -0.93, "HSE06": -0.91, "PBEsol": -0.83}, "initial-state_part_in_r²SCAN_eV": -0.64, "final-state_part_in_r²SCAN_eV": -0.29}], "in_r²SCAN": {"bader_charge_without_and_with_the_hole_e": [-2.07, -1.6], "correction_for_the_hole's_images_already_included_eV": 2.0}}, {"line": "N 1s", "atom": "N13", "which_is": "surface N bonded to H and 2 Si", "atoms_like_it_with_itself": 1, "bond_lengths_ang": {"H": [1.01], "Si": [1.71, 1.72]}, "height_over_the_clean_face's_outermost_heavy_atom_ang": -0.3, "binding_energy_eV": {"r²SCAN": 403.55, "HSE06": 403.55, "PBEsol": 403.64}, "shifts": [{"from": "the substrate's own line", "eV": {"r²SCAN": 0.92, "HSE06": 0.89, "PBEsol": 0.83}, "initial-state_part_in_r²SCAN_eV": 0.44, "final-state_part_in_r²SCAN_eV": 0.48}], "in_r²SCAN": {"bader_charge_without_and_with_the_hole_e": [-1.96, -1.53], "correction_for_the_hole's_images_already_included_eV": 1.94}}, {"line": "N 1s", "atom": "N14", "which_is": "surface N bonded to 2 Si, and to C of the species", "atoms_like_it_with_itself": 1, "bond_lengths_ang": {"Si": [1.72, 1.73], "species C": [1.48]}, "height_over_the_clean_face's_outermost_heavy_atom_ang": -0.3, "binding_energy_eV": {"r²SCAN": 403.25, "HSE06": 403.28, "PBEsol": 403.43}, "shifts": [{"from": "the substrate's own line", "eV": {"r²SCAN": 0.61, "HSE06": 0.62, "PBEsol": 0.62}, "initial-state_part_in_r²SCAN_eV": 0.49, "final-state_part_in_r²SCAN_eV": 0.12}], "in_r²SCAN": {"bader_charge_without_and_with_the_hole_e": [-1.9, -1.52], "correction_for_the_hole's_images_already_included_eV": 1.97}}], "agreement_of_the_functionals": {"shifts_whose_sign_they_agree_on": 12, "shifts_whose_sign_they_disagree_on": 0, "other_shifts_within_0.1_eV_of_zero_in_one_or_more": 2, "their_mean_span": "0.07 eV, or 11% of the shifts' mean size"}, "clean_face's_top_atoms'_binding_energies_in_r²SCAN_eV": ["N bonded to 3 Si, 0.0 Å deep: 404.16", "Si bonded to 3 N, 0.5 Å deep: 107.24", "N bonded to 2 Si, 0.2 Å deep: 401.74", "Si bonded to 4 N, 1.6 Å deep: 106.64", "N bonded to 3 Si, 1.7 Å deep: 402.12", "N bonded to 3 Si, 1.7 Å deep: 402.98"], "structure": {"about": "In Å, with z along the outward normal. The atoms with lines are numbered, and the rest of the species and the slab's nearest atoms follow.", "cell_ang": [[13.158, 0.0, 0.0], [-6.579, 11.395, 0.0], [0.0, 0.0, 22.0]], "atoms": ["Pt1 0.00 0.00 0.00", "C2 2.73 -3.06 -0.74", "C3 2.68 -1.51 -0.57", "C4 -1.77 -1.77 -0.40", "C5 1.07 -4.91 -0.22", "C6 -0.55 0.22 1.96", "C7 0.85 1.81 0.16", "C8 1.71 -1.27 0.57", "C9 1.56 -3.54 0.08", "Si10 2.09 -0.57 -2.08", "Si11 -2.12 -2.58 -2.02", "N12 0.44 -0.37 -2.08", "N13 -1.45 -4.14 -2.10", "N14 2.62 -3.68 -2.08", "C 1.09 -2.56 0.88", "H 0.31 -2.68 1.62", "H 1.62 -5.67 0.34", "H 0.01 -5.04 0.00", "H 3.66 -3.39 -0.26", "H 3.67 -1.12 -0.34", "H 2.06 -0.64 1.39", "H -0.91 -0.73 2.37", "H -1.37 0.94 2.02", "H 0.26 0.58 2.60", "H -2.22 -2.33 0.43", "H -0.68 -1.84 -0.24", "H -2.24 -0.78 -0.41", "H 1.92 1.81 0.38", "H 0.62 2.34 -0.81", "H 0.32 2.44 0.87", "H -1.71 -4.80 -1.37", "Si -0.57 -0.35 -3.43", "Si -0.94 -5.00 -3.51", "Si 1.70 -5.13 -2.00", "Si 3.25 -2.93 -3.50", "N 2.61 -1.33 -3.54", "N -1.63 -1.77 -3.47", "N 2.83 1.05 -1.88", "N -3.90 -2.79 -1.85", "Si 1.95 2.48 -2.23", "N -3.86 0.04 -2.04", "N 5.29 -0.34 -2.04", "N -1.35 3.43 -2.03", "N 2.78 -6.56 -1.86", "N 0.82 2.37 -3.51", "N 0.79 -5.19 -3.48", "N -1.63 -6.56 -3.46", "N -1.62 1.02 -3.44", "N -1.36 -4.14 -4.96", "N 4.96 -2.77 -3.45", "Si -4.68 -1.32 -2.29", "N 0.35 -0.40 -4.95", "N 2.73 3.88 -2.02", "N 2.74 -3.76 -4.95"]}, "run_times": ["the ground state of a slab in VASP, in PBEsol and then r²SCAN and then HSE06, with its answer to a field (149 atoms): 1,325 s on 16 vCPUs (AMD EPYC).", "a core hole of a slab in VASP, in PBEsol and then r²SCAN and then HSE06, 14 runs (149 atoms): 723 to 1,987 s each on 16 vCPUs (AMD EPYC, Intel Xeon)."]}